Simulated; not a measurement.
{"material": "amorphous Sn₇₄Hf₂₆ oxide", "nominal_atomic_percent": {"Hf": 8.67, "O": 66.67, "Sn": 24.67}, "how_its_cells_were_made": "The learned potential PET-MAD-S 1.6 cooled 6 melts of about 102 atoms (starting temperature 4000 to 4400 K) at 89 to 96 K/ps, with its pressure corrected to DFT's, to 45% of their starting temperature, and then to 300 K in a few ps. VASP, in r²SCAN+rVV10 without spin, then relaxed each glass's atoms and volume at 0 K. Springs kept the hot anions from pairing. So fast a quench leaves more disorder than a real glass has, and the composition may really crystallise or unmix.", "cell": "Number 2 of 6. One cell's values scatter about the glass's.", "atoms_in_the_cell": {"Hf": 9, "O": 68, "Sn": 25}, "structure": {"method": "A learned potential's quench, last relaxed in r²SCAN+rVV10 by our DFT code.", "cubic_cell_side_angstrom": 10.954, "positions_angstrom": {"Hf": [[4.33, 1.16, 9.04], [4.83, 8.57, 7.86], [4.71, 8.35, 3.72], [9.13, 6.83, 10.89], [9.05, 4.8, 2.44], [6.22, 3.2, 3.73], [4.01, 5.04, 9.0], [0.82, 4.94, 10.73], [6.58, 1.68, 0.61]], "O": [[5.03, 6.15, 4.41], [4.94, 5.92, 10.72], [0.26, 0.73, 4.2], [7.35, 3.41, 1.93], [8.51, 8.7, 0.65], [9.8, 2.85, 2.67], [7.32, 5.64, 6.92], [0.42, 10.04, 9.48], [5.5, 10.2, 4.48], [7.07, 10.73, 0.8], [6.36, 0.73, 9.59], [5.74, 8.64, 9.84], [0.89, 10.07, 6.47], [8.24, 10.27, 4.04], [8.72, 10.94, 6.45], [8.23, 7.86, 6.03], [2.82, 1.55, 2.58], [1.42, 6.04, 6.21], [2.96, 4.16, 0.46], [9.69, 4.68, 0.44], [3.57, 9.86, 2.68], [8.53, 5.57, 9.28], [2.69, 0.07, 4.72], [1.38, 5.92, 1.6], [7.56, 6.04, 1.23], [2.91, 7.86, 10.54], [6.18, 3.77, 5.76], [2.48, 4.8, 4.01], [4.67, 3.22, 8.66], [10.54, 8.13, 7.5], [2.05, 4.65, 9.02], [2.64, 8.24, 7.57], [5.85, 1.48, 2.53], [0.93, 8.94, 2.12], [1.06, 0.53, 1.06], [3.73, 10.17, 8.88], [4.98, 4.3, 2.32], [3.95, 7.04, 2.16], [5.55, 1.21, 7.19], [10.73, 3.66, 9.22], [1.42, 3.15, 6.21], [6.59, 9.8, 7.58], [4.48, 2.38, 4.59], [6.74, 3.5, 10.35], [8.79, 10.82, 9.07], [9.82, 2.97, 5.34], [7.57, 2.02, 4.66], [9.79, 5.18, 6.68], [10.63, 5.3, 3.69], [9.65, 6.8, 1.99], [10.93, 7.99, 4.58], [5.5, 8.15, 5.95], [3.79, 4.66, 6.85], [2.37, 1.75, 9.68], [9.32, 0.3, 2.17], [7.74, 4.93, 4.15], [8.45, 8.01, 9.23], [0.05, 6.7, 10.26], [3.0, 1.64, 7.25], [4.52, 1.61, 0.12], [5.76, 8.77, 1.83], [6.89, 8.05, 3.81], [8.75, 1.96, 10.82], [0.17, 1.25, 7.55], [0.73, 3.04, 0.69], [4.72, 6.68, 8.17], [2.92, 7.82, 4.82], [8.13, 2.75, 7.9]], "Sn": [[7.5, 9.63, 10.05], [1.17, 8.09, 6.11], [4.58, 2.84, 6.54], [2.04, 9.06, 9.3], [4.34, 0.62, 3.58], [10.29, 10.25, 7.8], [4.68, 7.87, 0.44], [7.18, 9.55, 5.6], [6.19, 4.78, 0.8], [8.76, 3.63, 9.7], [0.4, 7.2, 2.86], [1.61, 10.62, 2.85], [1.41, 1.0, 5.9], [10.3, 1.65, 1.1], [3.16, 5.19, 2.2], [7.7, 9.47, 2.3], [2.55, 2.1, 0.7], [8.93, 6.81, 7.64], [3.31, 5.92, 5.44], [8.19, 3.86, 6.16], [1.31, 2.79, 8.28], [9.28, 1.28, 4.01], [7.42, 0.83, 7.83], [0.26, 4.54, 5.39], [6.84, 6.53, 5.2]]}}, "density": {"method": "The volume that VASP's r²SCAN+rVV10 gave after the learned potential's quench.", "known_error": "It was 4% from the measured density (root mean square) in 45 oxide glasses and dense films.", "g_per_cm3": 7.15}, "thermal_conductivity": {"method": "Calculated by the harmonic theory of Allen and Feldman, in r²SCAN+rVV10 without spin, by our plane-wave PAW DFT code. That relaxed the cell's atoms again at its volume, to 0.003 eV/Å, and found its force constants by perturbation theory, at 500 eV and Γ. They were interpolated to 4×4×4 wavevectors, with the long-ranged forces of the Born charges. A mode's diffusivity sums its couplings to the others by the heat flux, and we gave that sum's delta function a Gaussian's standard deviation of 1.1 meV, which is four spacings of the lower half of the modes. The modes have Bose–Einstein statistics, and the structure is frozen at every temperature. Anharmonicity, the long free paths of sound waves, any electrons' heat and a film's interfaces are left out.", "known_error": "It usually reads low, and it failed its check on films. For about 55 bulk oxide glasses at room temperature, it gave a median 0.8 of the measured value, and 0.65 to 1.1 for eight in ten. About a quarter of those were measured as diffusivities, which we multiplied by our own heat capacities. For 19 oxide and nitride films the median was 0.8 too, but that range was 0.5 to 1.6, and it predicted the changes between one laboratory's films no better than assuming none. In–Zn and In–Ga–Zn oxides read 0.45 to 0.75, and no oxide of Hf or Zr could be checked. Other temperatures are nearly unchecked, and the cold values can be much lower still, as Si₃N₄'s was at 100 K.", "at_300_k_w_per_m_k": 0.772, "along_x_y_and_z_at_300_k_w_per_m_k": [0.741, 0.771, 0.803], "by_temperature_w_per_m_k": {"100 K": 0.399, "150 K": 0.54, "200 K": 0.643, "250 K": 0.718, "300 K": 0.772, "400 K": 0.839, "500 K": 0.876, "600 K": 0.898}}, "dielectric_response": {"method": "Perturbation theory in r²SCAN+rVV10 by our DFT code, on a shifted 2×2×2 mesh, with the ions' part from the harmonic modes at Γ. One soft mode can dominate that part in a cell.", "known_error": "These weren't themselves checked against measurements. In 356 oxide cells both constants were a median 2% above those of a method in VASP, whose static constant erred by about 25% against measured oxides. That one was 1.6 to 1.8 times too high for five of nine films with much La or Zr, and only 0.4 to 0.6 of the four highest measured constants, those of Nb₂O₅, SrTa₂O₆, LaLuO₃ and a bismuth borate.", "electronic_dielectric_constant": 4.2, "static_dielectric_constant": 13.7, "mean_born_charges_e": {"Hf": 4.84, "O": -2.15, "Sn": 4.1}}, "run_times": ["r²SCAN+rVV10 relaxation, perturbation theory with a field and Allen–Feldman sums in our DFT code (102 atoms): 522 s on 16 vCPUs (AMD EPYC)."]}